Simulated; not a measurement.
{"formula": "RbNaSc2Cl8", "space_group": "R-3", "property": "band gap", "method": {"name": "HSE06, without phonons or spin–orbit coupling, but for the values that name the coupling", "program": "dft"}, "notes": ["HSE06's band edges were sought on its k-mesh, at points where the ground state's bands lie at or near their edges, and where its own levels pointed to a narrower gap. So a place that symmetry doesn't fix is usually taken from those bands, and is only rough.", "Coordinates of k are in the reciprocal axes of the conventional cell."], "values": {"band_gap_eV": 6.1, "gap_type": "indirect, but nearly direct", "valence_top_at": "zone-boundary point k = (0, 0.5, 1)", "conduction_bottom_at": "near k = (0.24, 0.38, 0.26)", "least_direct_gap_eV": 6.11, "least_direct_gap_at": "near k = (0.19, 0.38, 0.92)", "band_gap_with_spin_orbit_eV": 6.09}, "structure": {"cell": {"a": 6.623, "c": 26.893}, "sites": [["Rb", "3a", 0, 0, 0], ["Na", "3b", 0, 0, 0.5], ["Sc", "6c", 0, 0, 0.2464], ["Cl", "6c", 0, 0, 0.3328], ["Cl", "18f", 0.0205, 0.3541, 0.5585]], "relaxed_in": "r²SCAN+rVV10", "starting_structure": "a calculated one from the Alexandria database"}, "ground_state": {"method": "r²SCAN+rVV10", "program": "dft", "energy_above_hull_meV_per_atom": 118, "band_gap_eV": 4.99, "magnetic_order": "none"}, "notes_on_the_results": {"notes": ["At their nearest, the two edges' k-points lie 0.29 Å⁻¹ apart.", "The gap with spin–orbit coupling is HSE06's, less the 0.01 eV that the coupling takes from the gap in r²SCAN on this structure."], "on_the_method": {"known_error": "In our tests on 19 halides to which it gave over 6 eV, HSE06 was 2 eV narrower than the measured gap on average."}}, "run_times": {"this_property": ["HSE06 single point with band energies (12 atoms, 25 k-points, bands at 5 k-points): 13 s on 16 vCPUs (Intel Xeon).", "r²SCAN single point, 2 runs (12 atoms): 8 s (32 k-points) and 16 s (196 k-points) on 4 vCPUs (Intel Xeon).", "r²SCAN single point with band energies (12 atoms, 32 k-points, bands at 52 k-points): 6 s on 16 vCPUs (Intel Xeon).", "r²SCAN single point with band energies (12 atoms, 32 k-points, bands at 39 k-points): 19 s on 4 vCPUs (Intel Xeon).", "r²SCAN+SOC single point with band energies (12 atoms, 32 k-points, with a search for the band edges over many further k-points): 8 s on 16 vCPUs (Intel Xeon).", "Together these used 10 vCPU-minutes.", "Of these, the runs added for a study of the band edges with spin–orbit coupling (methods run: r²SCAN, r²SCAN+SOC) used 6.6 vCPU-minutes.", "A calculation may also rest on runs that weren't added for it."]}}